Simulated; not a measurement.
{"formula": "K2HgUI6", "space_group": "R3", "property": "electric field gradients and quadrupole couplings", "method": {"name": "r²SCAN+U (U = 1 eV on uranium)", "program": "dft", "known_error": "These runs use the DFT code's usual PAW data, as the ground state did."}, "notes": ["The gradients are for atoms at rest. Vzz is the tensor's principal value of largest size. A coupling is the size of eQVzz/h, for the isotope's tabulated quadrupole moment Q (Stone, IAEA, INDC(NDS)-0833, 2021). A site's number counts its element's sites in the structure's order.", "Spin–orbit coupling is left out, which can move the gradients at and beside Hg, U and I. In our tests it moved some heavy elements' by next to nothing, and Bi's in Bi₂Se₃ by over half.", "We haven't compared a gradient at Hg with measurement, so the known error doesn't cover it.", "The gradients are those of the magnetic state, whose order, uneven filling of the orbitals or slight distortion can give a site a gradient or an asymmetry that the structure's symmetry forbids. Where it makes a site's atoms differ, the largest is given. An NQR line leaves out the hyperfine field of that order, which would split it.", "The remaining notes are on the crystal's structure and ground state.", "The ground state's moments on uranium are the spins alone, without the orbital moments that spin–orbit coupling brings. The real moments on uranium, and their order, may be quite different, or they may vanish.", "In our tests on UO₂, CeO₂ and CeF₃, the gap in r²SCAN+U was about 1 to 3 eV too narrow (against the measured gaps in Chen and Kaltsoyannis, J. Phys. Chem. C 126, 11426, 2022; Lukens et al., Chemical Science, 2023; and Itoh et al., Journal of Luminescence, 2009).", "With spin–orbit coupling a gap in r²SCAN+U is usually too narrow, so it needn't be nearer the real one than the gap without.", "r²SCAN+U can choose the wrong magnetic order, or give one to a crystal that really has none."], "caution": "The crystal's structure or ground state is in some doubt; see the notes after the results.", "structure": {"cell": {"a": 8.567, "c": 24.279}, "sites": [["K", "3a", 0, 0, 0], ["K", "3a", 0, 0, 0.4764], ["Hg", "3a", 0, 0, 0.161], ["U", "3a", 0, 0, 0.6587], ["I", "9b", 0.022, 0.7262, 0.5847], ["I", "9b", 0.0548, 0.372, 0.3985]], "relaxed_in": "r²SCAN+U (U = 1 eV on uranium)", "starting_structure": "a calculated one from the Alexandria database"}, "values": {"sites": {"K1": {"Vzz_1e21_V_per_m2": 0.33, "asymmetry": 0.0, "isotope": "39K", "quadrupole_coupling_size_MHz": 0.487, "highest_NQR_line_MHz": 0.244}, "K2": {"Vzz_1e21_V_per_m2": -0.47, "asymmetry": 0.0, "isotope": "39K", "quadrupole_coupling_size_MHz": 0.685, "highest_NQR_line_MHz": 0.342}, "Hg": {"Vzz_1e21_V_per_m2": 0.71, "asymmetry": 0.0, "Vzz_axis": "along c (towards a neighbouring K)", "isotope": "201Hg", "quadrupole_coupling_size_MHz": 6.62, "highest_NQR_line_MHz": 3.31}, "U": {"Vzz_1e21_V_per_m2": null}, "I1": {"Vzz_1e21_V_per_m2": 14.7, "asymmetry": 0.58, "isotope": "127I", "quadrupole_coupling_size_MHz": 244, "highest_NQR_line_MHz": 69.3}, "I2": {"Vzz_1e21_V_per_m2": 16.6, "asymmetry": 0.48, "isotope": "127I", "quadrupole_coupling_size_MHz": 277, "highest_NQR_line_MHz": 79.8}}}, "ground_state": {"method": "r²SCAN+U", "program": "dft", "energy_above_hull_meV_per_atom": 83, "magnetic_order": "ferromagnetic", "kind_of_order_is_decided_in_this_method": false}, "notes_on_the_results": {"notes": ["In 10²¹ V/m², Vzz comes out as +4.48 (asymmetry 0.00) at U. That isn't given as a value, since the f shell may be partly filled, and this calculation can't be relied on for which of its orbitals are filled.", "The remaining notes are on the crystal's structure and ground state.", "The magnetic order is undecided, since the lowest states are too close to rank with confidence. The spins lie 8.6 Å or more apart and hardly couple, so they would be paramagnetic at all but the lowest temperatures.", "The gap depends on the order: in r²SCAN+U and on the same k-points, another state, with opposed spins and no net moment, has a gap that is 0.12 eV wider.", "The electrons with a U may settle in several states, and this is the lowest that a search found in this cell."]}, "run_times": {"this_property": ["r²SCAN+U single point with electric field gradients (10 atoms, 98 k-points, spin-polarised): 2.2 min on 4 vCPUs (Intel Xeon)."]}}